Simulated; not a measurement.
{"formula": "MnPdCu2", "space_group": "Pmmn", "property": "magnetic ground state among collinear orders", "method": {"name": "r²SCAN", "program": "dft", "known_error": "On metals of V to Ni other than oxides and halides in our tests, it told rightly whether a magnet has a net moment or is an antiferromagnet in 82 of 96, made strong magnets' net moments 14% too large on average, and gave moments to 13 of 22 that have no magnetic order. Its competing phases and elements may have used any of our builds. Put on one zero, their energies agreed within 0.13 meV per atom in nine of ten, but about one magnetic run in fifty ended in another state."}, "notes": ["The moments are spins alone, and a site's is that within a sphere whose radius is about 0.4 of its atom's shortest bond.", "Moments that are too large can reverse the polarisation's sign, as they do in iron.", "In our tests r²SCAN made most magnetic metals' net moments too large, a few by over half. A weak moment can be several times too large, and even a large one may not be real."], "caution": "Some of these results are doubtful; see the notes after them.", "values": {"magnetic_order": "ferromagnetic", "kind_of_order_is_decided_in_this_method": true, "net_moment_μB_per_formula_unit": 4.41, "magnetisation_T": 0.97, "site_moments_μB": {"Mn": 4.03, "Pd": 0.17, "Cu": 0.07}, "spin_polarisation_at_fermi_level_percent": -25, "list_of_orders": [{"order": "parallel spins", "energy_meV_per_magnetic_atom": 0}, {"order": "spins opposed in half of the Mn–Mn pairs at 3.74 Å, 1/3 at 4.62 Å and all at 5.28 Å", "energy_meV_per_magnetic_atom": 11.2}, {"order": "spins opposed in 1/4 of the Mn–Mn pairs at 3.74 Å, 1/6 at 4.62 Å and half at 5.28 Å", "energy_meV_per_magnetic_atom": 15.6}, {"order": "spins opposed in half of the Mn–Mn pairs at 3.74 Å, 1/3 at 4.62 Å and none at 5.28 Å", "energy_meV_per_magnetic_atom": 18.3}, {"order": "spins opposed in all of the Mn–Mn pairs at 3.74 Å, 1/3 at 4.62 Å and none at 5.28 Å", "energy_meV_per_magnetic_atom": 50}]}, "structure": {"origin_choice": 2, "cell": {"a": 4.335, "b": 5.276, "c": 4.624}, "sites": [["Mn", "2a", 0.25, 0.25, 0.1649], ["Pd", "2b", 0.25, 0.75, 0.1693], ["Cu", "4e", 0.25, 0.5001, 0.6592]], "relaxed_in": "r²SCAN", "starting_structure": "a calculated one from the Open Quantum Materials Database"}, "ground_state": {"method": "r²SCAN", "program": "dft", "energy_above_hull_meV_per_atom": 79}, "notes_on_the_results": {"notes": ["By their coarse meshes of k-points, the list's energies can be several meV off.", "The polarisation is averaged over about 0.1 eV, and is negative since it favours the minority spin.", "This is the lowest state found from 11 collinear starts. The list's distances and energies, per Mn, are from rougher runs with fewer k-points, on the structure relaxed from parallel spins. With the two compared states relaxed and with the full k-points, the best other state of short period lies 12.4 meV per Mn higher. An order that turns over less often, as with two layers up and two down, or unevenly, as with one spin in four, lies closer to parallel spins, at +10.3 meV per Mn with the full k-points, but isn't counted as the best other state. The list leaves out further states, from +32 up."]}}